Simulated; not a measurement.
{"formula": "Ce3MgAlS7", "space_group": "P6_3", "property": "refractive index and optical absorption", "method": {"name": "r²SCAN by independent particles, moved to HSE06's gap, without excitons, local fields, phonons or spin–orbit coupling", "program": "dft", "known_error": "We have no test on magnets, and in our tests on 54 other crystals with direct gaps over 1.2 eV, it missed the refractive index measured below the gap by 3% on average."}, "notes": ["Spin–orbit coupling, which is left out, splits a partly filled f shell, and may change the gap and this spectrum markedly.", "The onsets share the error of HSE06's gap. We have no test on such magnets, and in our tests on 44 magnetic insulators of 3d metals HSE06 missed the measured gap by 0.7 eV on average.", "The remaining notes are on the crystal's structure and ground state.", "r²SCAN leaves the 4f electron of trivalent Ce at the Fermi level, which can make an insulator a metal. A partly filled 4f shell has several states in r²SCAN, and a calculation can end in one that is up to 0.1 eV per atom above the lowest.", "r²SCAN can choose the wrong magnetic order, or give one to a crystal that really has none."], "caution": "Some of these results are doubtful; see the notes after them.", "structure": {"cell": {"a": 10.133, "c": 6.116}, "sites": [["Ce", "6c", 0.1421, 0.3767, 0], ["Mg", "2a", 0, 0, 0.2965], ["Al", "2b", "1/3", "2/3", 0.42], ["S", "2b", "1/3", "2/3", 0.7839], ["S", "6c", 0.0918, 0.2361, 0.5537], ["S", "6c", 0.1008, 0.5809, 0.2723]], "relaxed_in": "r²SCAN", "starting_structure": "a calculated one from the Materials Project"}, "values": {"refractive_index_at_long_wavelengths": 2.23, "electronic_permittivity": 4.95, "refractive_index_at_589_nm": 2.29, "refractive_index_at_589_nm_by_polarisation": {"across c": 2.3, "along c": 2.26}, "birefringence_at_long_wavelengths": 0.032, "birefringence_at_589_nm": 0.035, "abbe_number": 28, "onset_of_direct_absorption_at_1_per_μm_eV": 3.46, "onset_above_band_gap_eV": 0.28, "onset_of_direct_absorption_at_10_per_μm_eV": 5.13, "direct_absorption_at_589_nm_per_μm": 0, "efficiency_of_an_ideal_solar_cell_0.5_μm_thick_by_direct_absorption_percent": 1.0}, "ground_state": {"method": "r²SCAN", "program": "dft", "energy_above_hull_meV_per_atom": 0, "magnetic_order": "ferromagnetic", "kind_of_order_is_decided_in_this_method": false}, "notes_on_the_results": {"notes": ["Every transition is moved up by 2.53 eV, which makes the least direct gap 3.44 eV, as in HSE06. The band gap in HSE06 is 3.18 eV, and without phonons nothing is absorbed between the two.", "The transition across r²SCAN's least direct gap, at K, is forbidden or nearly so: its Kane energy 2|p|²/m is under 0.01 eV. The first transition at that point whose mean Kane energy is 1 eV or more lies 2.37 eV higher.", "The polarisations' onsets lie close together: their spread, from where one reaches 1 per μm to where all do, is 0.01 eV.", "Up to 10 eV, the mean ε₂, smoothed, has peaks of 0.41 at 3.6 eV, 0.36 at 4.2 eV and 9.5 at 8.6 eV.", "Sunlight (AM1.5G) offers 1.1 mA/cm² above the band gap of 3.18 eV, of which a film 500 nm thick on a mirror, with no reflection at its front, absorbs 0.4 by direct transitions. With only the radiative loss of a perfect absorber with that gap, a film's efficiency would be 1.0%. That is as uncertain as the absorption near the edge.", "The shift exceeds the gap that it corrects, so the strength of the absorption near the edge is uncertain. Where that absorption is strong, the index is uncertain too, even at long wavelengths. In a magnet one shift for all transitions is crude, and those within an ion's own shell, which colour many such crystals, are missing. r²SCAN misplaces the f levels of Ce, so the transitions from or to them are unreliable.", "The remaining notes are on the crystal's structure and ground state.", "The magnetic order is undecided, since the runs disagree on how the lowest states rank.", "Beside the open 4f shell of trivalent Ce, the gap in r²SCAN usually opens at the 4f levels, and one of this size was typically a third of HSE06's in our tests."]}, "run_times": {"this_property": ["HSE06 single point with band energies (24 atoms, 16 k-points, bands at 2 k-points, spin-polarised): 13 min on 16 vCPUs (AMD EPYC).", "r²SCAN single point with independent-particle optics, 2 runs (24 atoms, 96 k-points, spin-polarised): 13 min (1 k-point for the optics, 107 empty bands) and 38 min (173 empty bands) on 16 vCPUs (AMD EPYC).", "Together these used 17 vCPU-hours."]}}